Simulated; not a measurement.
{"formula": "CrB2", "space_group": "P6/mmm", "property": "pair of antisites", "of": {"defect": "B and Cr on each other's sites", "charge": 0}, "method": {"name": "r²SCAN supercell, relaxed in a fixed cell", "program": "dft", "known_error": "It wasn't checked against measurement; in seven tests a larger cell changed it by up to 0.34 eV, and may change it by more where the two atoms aren't neighbours or leave their sites."}, "notes": ["Those differ slightly, which adds to the error of any difference between the runs, and can by itself fail a check.", "Two nearby atoms of unlike elements, from among B and Cr, were exchanged in an antiferromagnetic supercell of 96 atoms that repeats every 10.0 Å, and all atoms were relaxed in the fixed cell.", "The remaining notes are on the crystal's structure and ground state.", "A non-collinear magnetic order, of which none was calculated, may be lower.", "r²SCAN can give a metal moments that are too large, or that the real one lacks, and can choose the wrong order."], "caution": "The crystal's structure or ground state is in some doubt; see the notes after the results.", "values": {"energy_to_exchange_two_nearby_atoms_eV": 6.39}, "structure": {"cell": {"a": 2.965, "c": 3.082}, "sites": [["Cr", "1a", 0, 0, 0], ["B", "2d", "1/3", "2/3", 0.5]], "relaxed_in": "r²SCAN", "starting_structure": "a measured one from the Crystallography Open Database"}, "ground_state": {"method": "r²SCAN", "program": "dft", "energy_above_hull_meV_per_atom": 0, "magnetic_order": "antiferromagnetic"}, "notes_on_the_results": {"notes": ["The cheapest pair that stays exchanged is B–Cr (3.74 Å), whose exchange takes 6.39 eV.", "The mean distance to the atoms that were nearest to each site goes from 1.71 to 2.17 Å with Cr on B's site (3 B) and from 2.30 to 2.30 Å with B on Cr's site (12 B, which end at 1.71 to 2.89 Å). The distances that shorten by 0.4 Å or more, to under 3.6 Å, are 2 B–Cr from 2.96 to 2.22 Å, 2 B–B from 2.30 to 1.73 Å, 1 Cr–Cr from 3.74 to 2.90 Å, 2 B–Cr from 2.96 to 2.33 Å, 1 B–B from 2.30 to 1.85 Å, 1 B–B from 3.08 to 1.89 Å and 13 more, which may include new bonds. Besides, 2 B and 1 Cr move by 0.8 to 1.4 Å.", "The exchanged atoms' moments: Cr +1.2 μB, against +1.9 on its own site. Each is counted in a sphere whose size follows the atom's shortest bond, so part of a change can come from that. It has a net moment of 1.31 μB.", "A learned potential (PET-OMat) gave DFT its first guesses. It also pushed the atoms around this pair to look for other minima, and the lowest that it reached in that way led DFT to a higher form. Also relaxed: B–Cr (3.76 Å) from its first guess, 0.11 eV higher; B–Cr (3.74 Å) from a pushed guess, 0.49 eV higher; B–Cr (3.76 Å) from a pushed guess, 0.69 eV higher. B–Cr (2.30 Å) doesn't count, since on relaxing one of the two atoms goes back to its own site.", "The remaining notes are on the crystal's structure and ground state.", "In its magnetic order, a distortion strains the crystal by up to 0.5%, which is averaged out in the structure that is given."]}, "run_times": {"this_property": ["The learned potential PET-OMat, relaxations of a supercell with an antisite pair, 2 runs (96 atoms): 50 s (1 defect position) and 59 s (2 defect positions) on 16 vCPUs.", "r²SCAN relaxation in a fixed cell, 6 runs (96 atoms, 3×3×3 k-mesh, spin-polarised): from 1.9 min (5 steps) to 6.3 min (10 steps) on 16 vCPUs (AMD EPYC), summing to 26 min.", "r²SCAN single point, 3 runs (spin-polarised): from 8 s (6 atoms, 3,072 k-points) to 6.8 min (96 atoms, 192 k-points) on 16 vCPUs (AMD EPYC), summing to 8.6 min.", "r²SCAN single point (6 atoms, 432 k-points, spin-polarised): 6 s on 4 vCPUs (AMD EPYC).", "r²SCAN single point (96 atoms, 192 k-points, spin-polarised): 6.4 min on 32 vCPUs (AMD EPYC).", "r²SCAN single point, 3 runs (96 atoms, 3×3×3 k-mesh, spin-polarised): 6.5 to 16 min each on 16 vCPUs (AMD EPYC), summing to 29 min.", "r²SCAN single point (96 atoms, 3×3×3 k-mesh, spin-polarised): 20 min on 32 vCPUs (AMD EPYC).", "r²SCAN single point, with its SCF unconverged (96 atoms, 3×3×3 k-mesh, spin-polarised): 29 min on 16 vCPUs (AMD EPYC).", "Together these used 39 vCPU-hours.", "Its runs, timed or not, include those on the perfect crystal."]}}